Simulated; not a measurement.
{"property": "core-level binding energies and their shifts (XPS)", "surface": "Mo(110), with half a layer of O in threefold hollows (2×1)", "species": "CCTBA (dicobalt hexacarbonyl tert-butylacetylene), after a reaction on the surface. 1 of its O is bonded to 2 Mo of the surface; 1 of its Co is bonded to 2 Mo of the surface. It has rearranged. Within the adsorbate 1 Co–C bond opened and 1 C–C and 1 Co–C bonds formed.", "structure_from": "r²SCAN+rVV10 in our DFT code relaxed it, after a search with a learned potential. That search was for the whole adsorbate and met this product on the way, so other products may lie lower, and the barrier to it wasn't calculated. In that functional it lies at -1.81 eV from the clean slab and the free adsorbate.", "series": ["Core levels of the products of the adsorption of CCTBA on metals with adsorbed O, changing the metal, with its usual cover of O", "Core levels of the products of the adsorption of CCTBA on the metals, nitrides and oxides that meet in selective deposition, changing the surface"], "slab": "The slab was cut from the bulk crystal, with 4 atomic layers. The lowest 2 are held at the bulk's places. Its pattern was then repeated in a wider cell. Here its cell has 104 Mo, 19 O, 12 C, 2 Co and 10 H in all, on 1.82 nm², which makes 0.55 of the added species per nm². The pattern of O is borrowed from W(110).", "definition": "A binding energy is the energy that takes one electron out of that atom's core shell, with the other electrons relaxed and the nuclei held, as in the main line of an X-ray photoelectron spectrum (XPS). It counts from the Fermi level. For a shift from a gas, the clean face's work function is added. A shift is this line less the other, so that a positive one is a higher binding energy. Its initial-state part is the change in the depth of the shell's Kohn–Sham level without a hole, and its final-state part is the rest, which is negative where the hole is better screened. Satellites, multiplets and vibrations are left out.", "method": "Plane-wave PAW DFT in VASP 6.6.1, in r²SCAN, RPBE and PBEsol, all on that one structure, with a cutoff of 450 eV, real-space projectors, Gaussian smearing of 0.15 eV, a shifted 3×3 mesh, and the Coulomb kernel cut off across the vacuum. The PAW files are Mo_sv, O, C, Co and H. Each energy is the difference of two self-consistent total energies, with and without the hole (ΔSCF). The hole is spherical and has no spin, and the rest of the core is frozen. The runs have no spin. The electron goes to the Fermi level. Our own classical correction, for a charge and its mirror image with the calculated dipole, takes out the repulsion of the hole's periodic images. Charges are Bader's, from critic2, and count the hole's own. They're only a rough guide to a shift, since a hole makes its atom's basin swell, and the border between two atoms of one element moves easily. So a species' gain of Bader electrons overstates what the hole draws from the slab, most of all where its atom is bonded to the surface. A bond here is a distance within about 0.4 Å of the sum of two covalent radii.", "scale": "The calculation gives only differences, so each functional is made to match one measured line of each element, which no shift depends on: Co 2p3/2 at 778.06 eV from the Fermi level in CoTe₂ (as given by Shelke et al., 2025); O 1s at 539.9 eV in H2O gas (as given by Ozaki et al., 2016); C 1s at 290.84 eV in CH4 gas (as given by Wang and Chong, 2025); Mo 3d5/2 at 227.9 eV from the Fermi level in molybdenum (as given by the X-Ray Data Booklet).", "known_errors": "Our lab check was on faces of metals, clean and with atoms or small molecules. r²SCAN missed 19 measured shifts of the substrate's own top atoms by 0.07 eV on average, or 20% of their mean size (RPBE by 0.06 eV and PBEsol by 0.06 eV), and by 0.1 at most, and had the right sign in 15 of the 15 of 0.2 eV or more. It missed 34 binding energies by 0.20 eV on average, or 0.05% (RPBE by 0.26 eV and PBEsol by 0.27 eV), and by 0.7 at most. In a change of those from one species or surface to another it missed by 0.29 eV, or 23% of the changes' mean size. That met our own marks. It had no case like this one, with such a species on this sort of substrate, so these values' errors may be larger. A transition metal's own line in a compound is less sure: r²SCAN missed 6 measured shifts of Ti, Cr, Fe and Co between gases by 0.45 eV on average, or 18% (HSE06 by 0.30 eV). The scale of Co is set in a metallic crystal, and carries over to other materials less well. On such scales r²SCAN's binding energies of gases were off from measurements by -0.1 to +0.1 eV for Sn, -1.2 to -0.3 eV for Ti, -1.1 to -0.3 eV for Cr, +0.3 to +0.4 eV for Fe and +0.2 to +0.9 eV for Co (at most 0.3%), and no other element was tested. A distance between such a line and another element's has that error too, and shifts between like compounds should be surer. On the molecules by which we chose the PAW files, r²SCAN's shifts differed on average from those of all-electron PySCF, whose whole core relaxes, by 0.04 eV for Co (5%; 2 molecules; 0.17 eV in the final-state part alone), 0.03 eV for O (2%; 8 molecules; 0.05 eV in the final-state part alone), 0.05 eV for C (1%; 10 molecules; 0.03 eV in the final-state part alone) and 0.17 eV for Mo (3%; 4 molecules; 0.04 eV in the final-state part alone). In tests on Al, Cu or Ru, a line moved by 0.02 eV on average and 0.07 at most with the holes twice as far apart, at the same coverage (6 holes, in PBEsol); by 0.01 eV on average and 0.02 at most with a finer k-mesh (6 holes, in PBEsol); by 0.04 eV on average and 0.14 at most with a cutoff of 600 eV and exact projectors (6 holes, in r²SCAN). At the top of a tall species the holes' distance moved one by 0.11 eV. No thicker slab of a metal was tested. No shift of a surface species from a free molecule was checked against measurements, and such a one also has the error of the face's vacuum level. The lines are for this coverage, and include the field of the species in the other cells. In three PBEsol tests outside metals, a quarter of the coverage moved a line by 0.14 to 0.37 eV, or 14 to 27% of the species' change to the vacuum level. A line also depends on its structure: bonds 0.02 Å shorter moved one molecule's Hf 4f by 0.22 eV.", "not_calculated": "The lines of 2 further sorts of atom in or beside the species.", "substrate": {"about": "Its own lines are of a hole in a supercell of 64 atoms of the bulk crystal, at the slab's calculated lattice. The scales' crystals have lattices of their own, so even a pure metal's line can differ a little from the one that sets its scale.", "binding_energy_eV": {"Mo 3d5/2": {"r²SCAN": 227.9, "RPBE": 227.9, "PBEsol": 227.9}}, "clean_face's_work_function_eV": {"r²SCAN": 5.09, "RPBE": 4.9, "PBEsol": 5.16}, "work_function_with_the_species_in_r²SCAN_eV": 4.64}, "lines": [{"line": "Co 2p3/2", "atom": "Co1", "which_is": "Co in C12H10Co2O6, bonded to 4 C and Co, and to 2 Mo of the surface", "atoms_like_it_with_itself": 1, "bond_lengths_ang": {"C": [1.74, 1.79, 1.97, 1.98], "Co": [2.55], "surface Mo": [2.88, 2.98]}, "height_over_the_clean_face's_outermost_heavy_atom_ang": 1.5, "binding_energy_eV": {"r²SCAN": 779.87, "RPBE": 779.84, "PBEsol": 779.83}, "shifts": [{"from": "free CCTBA's Co bonded to 5 C and Co", "eV": {"r²SCAN": -1.91, "RPBE": -1.99, "PBEsol": -1.87}, "initial-state_part_in_r²SCAN_eV": 0.28, "final-state_part_in_r²SCAN_eV": -2.19}], "in_r²SCAN": {"bader_charge_without_and_with_the_hole_e": [0.46, 0.32], "species'_gain_of_bader_electrons_with_the_hole": 0.87, "correction_for_the_hole's_images_already_included_eV": 0.0}}, {"line": "O 1s", "atom": "O2", "which_is": "O in C12H10Co2O6, bonded to C, and to 2 Mo of the surface", "atoms_like_it_with_itself": 1, "bond_lengths_ang": {"C": [1.32], "surface Mo": [2.11, 2.25]}, "height_over_the_clean_face's_outermost_heavy_atom_ang": 0.6, "binding_energy_eV": {"r²SCAN": 531.51, "RPBE": 531.53, "PBEsol": 531.73}, "shifts": [{"from": "free CCTBA's O bonded to C", "eV": {"r²SCAN": -2.91, "RPBE": -2.88, "PBEsol": -2.66}, "initial-state_part_in_r²SCAN_eV": -0.23, "final-state_part_in_r²SCAN_eV": -2.68}], "in_r²SCAN": {"bader_charge_without_and_with_the_hole_e": [-1.22, -0.79], "species'_gain_of_bader_electrons_with_the_hole": 0.62, "correction_for_the_hole's_images_already_included_eV": -0.01}}, {"line": "C 1s", "atom": "C3", "which_is": "C in C12H10Co2O6, bonded to O, C and 2 Co", "atoms_like_it_with_itself": 1, "bond_lengths_ang": {"O": [1.32], "C": [1.43], "Co": [1.97, 2.19]}, "height_over_the_clean_face's_outermost_heavy_atom_ang": 1.5, "binding_energy_eV": {"r²SCAN": 285.3, "RPBE": 285.29, "PBEsol": 285.48}, "shifts": [{"from": "free CCTBA's C bonded to O and Co (the mean of 6 such atoms, at 293.23 eV in r²SCAN, which lie from 293.15 to 293.38)", "eV": {"r²SCAN": -2.84, "RPBE": -2.71, "PBEsol": -2.61}, "initial-state_part_in_r²SCAN_eV": 0.03, "final-state_part_in_r²SCAN_eV": -2.87}], "in_r²SCAN": {"bader_charge_without_and_with_the_hole_e": [0.38, -0.45], "species'_gain_of_bader_electrons_with_the_hole": 0.78, "correction_for_the_hole's_images_already_included_eV": -0.01}}, {"line": "Co 2p3/2", "atom": "Co4", "which_is": "Co in C12H10Co2O6, bonded to 6 C and Co", "atoms_like_it_with_itself": 1, "bond_lengths_ang": {"C": [1.76, 1.78, 1.79, 1.93, 2.07, 2.19], "Co": [2.55]}, "height_over_the_clean_face's_outermost_heavy_atom_ang": 2.9, "binding_energy_eV": {"r²SCAN": 780.52, "RPBE": 780.54, "PBEsol": 780.53}, "shifts": [{"from": "free CCTBA's Co bonded to 5 C and Co", "eV": {"r²SCAN": -1.26, "RPBE": -1.3, "PBEsol": -1.17}, "initial-state_part_in_r²SCAN_eV": 0.68, "final-state_part_in_r²SCAN_eV": -1.94}], "in_r²SCAN": {"bader_charge_without_and_with_the_hole_e": [0.61, 0.46], "species'_gain_of_bader_electrons_with_the_hole": 0.79, "correction_for_the_hole's_images_already_included_eV": -0.02}}, {"line": "O 1s", "atom": "O5", "which_is": "O in C12H10Co2O6, bonded to C", "atoms_like_it_with_itself": 5, "bond_lengths_ang": {"C": [1.15]}, "height_over_the_clean_face's_outermost_heavy_atom_ang": 2.2, "binding_energy_eV": {"r²SCAN": 532.46, "RPBE": 532.4, "PBEsol": 532.46}, "shifts": [{"from": "free CCTBA's O bonded to C", "eV": {"r²SCAN": -1.96, "RPBE": -2.01, "PBEsol": -1.92}, "initial-state_part_in_r²SCAN_eV": 0.36, "final-state_part_in_r²SCAN_eV": -2.32}], "in_r²SCAN": {"bader_charge_without_and_with_the_hole_e": [-1.14, -0.73], "species'_gain_of_bader_electrons_with_the_hole": 0.78, "range_of_the_like_atoms'_initial-state_shifts_from_this_one_eV": [-0.18, 0.43], "correction_for_the_hole's_images_already_included_eV": -0.01}}, {"line": "C 1s", "atom": "C6", "which_is": "C in C12H10Co2O6, bonded to O and Co", "atoms_like_it_with_itself": 5, "bond_lengths_ang": {"O": [1.14], "Co": [1.78]}, "height_over_the_clean_face's_outermost_heavy_atom_ang": 2.5, "binding_energy_eV": {"r²SCAN": 286.71, "RPBE": 286.51, "PBEsol": 286.72}, "shifts": [{"from": "free CCTBA's C bonded to O and Co (the mean of 6 such atoms, at 293.23 eV in r²SCAN, which lie from 293.15 to 293.38)", "eV": {"r²SCAN": -1.43, "RPBE": -1.48, "PBEsol": -1.36}, "initial-state_part_in_r²SCAN_eV": 0.66, "final-state_part_in_r²SCAN_eV": -2.09}], "in_r²SCAN": {"bader_charge_without_and_with_the_hole_e": [1.0, 0.37], "species'_gain_of_bader_electrons_with_the_hole": 0.82, "range_of_the_like_atoms'_initial-state_shifts_from_this_one_eV": [-0.24, 0.22], "correction_for_the_hole's_images_already_included_eV": -0.01}}, {"line": "C 1s", "atom": "C7", "which_is": "C in C12H10Co2O6, bonded to 3 C and Co", "atoms_like_it_with_itself": 1, "bond_lengths_ang": {"C": [1.43, 1.43, 1.51], "Co": [2.07]}, "height_over_the_clean_face's_outermost_heavy_atom_ang": 2.9, "binding_energy_eV": {"r²SCAN": 284.46, "RPBE": 284.5, "PBEsol": 284.64}, "shifts": [{"from": "free CCTBA's C bonded to 2 C and 2 Co", "eV": {"r²SCAN": -0.77, "RPBE": -0.83, "PBEsol": -0.77}, "initial-state_part_in_r²SCAN_eV": 0.58, "final-state_part_in_r²SCAN_eV": -1.35}], "in_r²SCAN": {"bader_charge_without_and_with_the_hole_e": [-0.08, -1.21], "species'_gain_of_bader_electrons_with_the_hole": 0.74, "correction_for_the_hole's_images_already_included_eV": -0.03}}, {"line": "C 1s", "atom": "C8", "which_is": "C in C12H10Co2O6, bonded to H, C and 2 Co", "atoms_like_it_with_itself": 1, "bond_lengths_ang": {"H": [1.08], "C": [1.43], "Co": [1.93, 1.98]}, "height_over_the_clean_face's_outermost_heavy_atom_ang": 3.3, "binding_energy_eV": {"r²SCAN": 283.99, "RPBE": 284.09, "PBEsol": 284.24}, "shifts": [{"from": "free CCTBA's C bonded to H, C and 2 Co", "eV": {"r²SCAN": -1.1, "RPBE": -1.1, "PBEsol": -0.98}, "initial-state_part_in_r²SCAN_eV": 0.98, "final-state_part_in_r²SCAN_eV": -2.08}], "in_r²SCAN": {"bader_charge_without_and_with_the_hole_e": [-0.27, -1.1], "species'_gain_of_bader_electrons_with_the_hole": 0.79, "correction_for_the_hole's_images_already_included_eV": -0.02}}, {"line": "Mo 3d5/2", "atom": "Mo9", "which_is": "surface Mo bonded to O and 10 Mo, and to O of the species", "atoms_like_it_with_itself": 1, "bond_lengths_ang": {"O": [2.04], "Mo": "2.62 to 3.20", "species O": [2.11]}, "height_over_the_clean_face's_outermost_heavy_atom_ang": -1.1, "binding_energy_eV": {"r²SCAN": 228.25, "RPBE": 228.2, "PBEsol": 228.21}, "shifts": [{"from": "the substrate's own line", "eV": {"r²SCAN": 0.36, "RPBE": 0.31, "PBEsol": 0.31}, "initial-state_part_in_r²SCAN_eV": 0.47, "final-state_part_in_r²SCAN_eV": -0.11}], "in_r²SCAN": {"bader_charge_without_and_with_the_hole_e": [0.64, 0.19], "correction_for_the_hole's_images_already_included_eV": 0.0}}, {"line": "Mo 3d5/2", "atom": "Mo10", "which_is": "surface Mo bonded to O and 10 Mo, and to Co of the species", "atoms_like_it_with_itself": 1, "bond_lengths_ang": {"O": [2.07], "Mo": "2.59 to 3.25", "species Co": [2.88]}, "height_over_the_clean_face's_outermost_heavy_atom_ang": -1.1, "binding_energy_eV": {"r²SCAN": 228.06, "RPBE": 228.01, "PBEsol": 228.02}, "shifts": [{"from": "the substrate's own line", "eV": {"r²SCAN": 0.16, "RPBE": 0.12, "PBEsol": 0.12}, "initial-state_part_in_r²SCAN_eV": 0.29, "final-state_part_in_r²SCAN_eV": -0.13}], "in_r²SCAN": {"bader_charge_without_and_with_the_hole_e": [0.41, -0.04], "correction_for_the_hole's_images_already_included_eV": 0.0}}, {"line": "Mo 3d5/2", "atom": "Mo11", "which_is": "surface Mo bonded to 2 O and 10 Mo, and to O of the species", "atoms_like_it_with_itself": 1, "bond_lengths_ang": {"O": [2.04, 2.08], "Mo": "2.62 to 3.19", "species O": [2.25]}, "height_over_the_clean_face's_outermost_heavy_atom_ang": -1.1, "binding_energy_eV": {"r²SCAN": 228.41, "RPBE": 228.36, "PBEsol": 228.36}, "shifts": [{"from": "the substrate's own line", "eV": {"r²SCAN": 0.51, "RPBE": 0.46, "PBEsol": 0.46}, "initial-state_part_in_r²SCAN_eV": 0.6, "final-state_part_in_r²SCAN_eV": -0.09}], "in_r²SCAN": {"bader_charge_without_and_with_the_hole_e": [0.79, 0.32], "correction_for_the_hole's_images_already_included_eV": 0.0}}, {"line": "Mo 3d5/2", "atom": "Mo12", "which_is": "surface Mo bonded to 2 O and 10 Mo, and to Co of the species", "atoms_like_it_with_itself": 1, "bond_lengths_ang": {"O": [2.06, 2.09], "Mo": "2.59 to 3.21", "species Co": [2.98]}, "height_over_the_clean_face's_outermost_heavy_atom_ang": -1.0, "binding_energy_eV": {"r²SCAN": 228.27, "RPBE": 228.22, "PBEsol": 228.22}, "shifts": [{"from": "the substrate's own line", "eV": {"r²SCAN": 0.37, "RPBE": 0.33, "PBEsol": 0.33}, "initial-state_part_in_r²SCAN_eV": 0.46, "final-state_part_in_r²SCAN_eV": -0.09}], "in_r²SCAN": {"bader_charge_without_and_with_the_hole_e": [0.63, 0.16], "correction_for_the_hole's_images_already_included_eV": 0.0}}], "agreement_of_the_functionals": {"shifts_whose_sign_they_agree_on": 12, "shifts_whose_sign_they_disagree_on": 0, "their_mean_span": "0.11 eV, or 8% of the shifts' mean size"}, "clean_face's_top_atoms'_binding_energies_in_r²SCAN_eV": ["O bonded to 3 Mo, 0.0 Å deep: 530.12", "Mo bonded to 2 O and 10 Mo, 1.1 Å deep: 228.29", "Mo bonded to O and 10 Mo, 1.2 Å deep: 228.05", "Mo bonded to 14 Mo, 3.4 Å deep: 228.01"], "structure": {"about": "In Å, with z along the outward normal. The atoms with lines are numbered, and the rest of the species and the slab's nearest atoms follow.", "cell_ang": [[13.704, 0.0, 0.0], [-5.41, 13.261, 0.0], [0.0, 0.0, 24.0]], "atoms": ["Co1 0.00 0.00 0.00", "O2 -2.69 1.18 -0.88", "C3 -1.83 0.73 0.02", "Co4 -1.89 -0.94 1.43", "O5 2.39 -1.53 0.70", "C6 -0.95 -2.38 0.97", "C7 -1.85 1.14 1.39", "C8 -0.64 0.49 1.81", "Mo9 -3.68 0.47 -2.60", "Mo10 -1.06 -0.59 -2.61", "Mo11 -1.97 2.46 -2.58", "Mo12 0.54 1.43 -2.55", "C -2.03 3.51 1.89", "C -2.72 2.15 2.10", "C -2.79 1.83 3.60", "C -4.13 2.20 1.53", "C 1.46 -0.99 0.29", "C 0.77 1.51 0.41", "O 1.25 2.42 0.90", "C -1.90 -1.31 3.15", "O -1.89 -1.58 4.26", "C -3.57 -1.45 1.11", "O -4.66 -1.81 1.14", "O -0.47 -3.42 0.93", "H -2.63 4.29 2.36", "H -1.93 3.74 0.83", "H -1.04 3.52 2.35", "H -1.80 1.71 4.04", "H -3.29 2.65 4.12", "H -3.36 0.92 3.78", "H -4.14 2.58 0.50", "H -4.60 1.21 1.53", "H -4.75 2.86 2.14", "H -0.10 0.66 2.73", "O -0.34 3.00 -1.48", "O -3.95 -1.23 -1.50", "O 2.28 1.93 -1.54", "O -1.48 -2.30 -1.52", "O -2.90 3.97 -1.50", "Mo 1.37 -1.54 -2.60", "Mo -6.13 1.45 -2.69", "Mo -0.86 -2.13 -4.83", "Mo 3.08 0.42 -2.64", "Mo -4.09 1.95 -4.88", "Mo -1.58 0.93 -4.84", "Mo -3.38 -1.11 -4.82", "Mo -2.31 4.00 -4.85", "Mo -4.52 3.51 -2.64", "Mo 0.94 -0.08 -4.86", "Mo 0.21 2.98 -4.85", "Mo -0.02 4.52 -2.71", "Mo -5.60 -1.62 -2.64", "Mo 2.51 3.52 -2.72", "Mo -3.09 -2.65 -2.66", "O 1.10 -3.26 -1.51", "O -6.46 -0.16 -1.50", "Mo -2.54 5.54 -2.71", "Mo -0.55 -3.69 -2.66"]}, "run_times": ["the ground state of a slab in VASP, in PBEsol and then RPBE and then r²SCAN (147 atoms): 6,198 s on 32 vCPUs (AMD EPYC).", "a core hole of a slab in VASP, in PBEsol and then RPBE and then r²SCAN, 12 runs (147 atoms): 5,515 to 13,487 s each on 32 vCPUs (AMD EPYC, Intel Xeon)."]}